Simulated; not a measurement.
{"formula": "CsRbNpO4", "space_group": "I4mm", "property": "Mössbauer parameters", "of": {"nucleus": "237Np"}, "method": {"name": "r²SCAN", "program": "dft", "known_error": "In our tests its isomer shifts missed 6 measured ones by 6 mm/s on average, of a range of 92."}, "notes": ["The parameters are for atoms at rest. They are calculated with harder PAW data than usual. Velocities are for the γ ray of 59.54 keV. They are calculated without the U, on the structure and in the magnetic order that r²SCAN+U gave. The coupling is eQVzz, for the ground level's tabulated quadrupole moment Q of +3886 mb (Stone, IAEA, INDC(NDS)-0833, 2021).", "The isomer shift is against NpAl₂, from the density at the nucleus by a straight line that is fitted to the measured shifts of 6 sites. So few sites, of which only one is in a metal, make the known error itself unsure. The one of Np(VI) was missed by 16 mm/s when it was left out of the fit. We haven't compared this nucleus's calculated couplings with measured ones.", "Spin–orbit coupling is left out, which can move the gradients at and beside Np. In our tests it moved some heavy elements' by next to nothing, and Bi's in Bi₂Se₃ by over half.", "The gradients are those of the magnetic state, whose order, uneven filling of the orbitals or slight distortion can give a site a gradient or an asymmetry that the structure's symmetry forbids.", "The line was fitted to shifts from −57 to +35 mm/s, so one outside that range may be further off.", "The remaining notes are on the crystal's structure and ground state.", "The ground state's moments on neptunium are the spins alone, without the orbital moments that spin–orbit coupling brings. The real moments on neptunium, and their order, may be quite different, or they may vanish.", "With spin–orbit coupling a gap in r²SCAN+U is usually too narrow, so it needn't be nearer the real one than the gap without.", "r²SCAN+U can choose the wrong magnetic order, or give one to a crystal that really has none."], "caution": "The crystal's structure or ground state is in some doubt; see the notes after the results.", "values": {"sites": {"Np": {"isomer_shift_mm_per_s": -58, "quadrupole_coupling_mm_per_s": null}}}, "structure": {"cell": {"a": 4.361, "c": 14.505}, "sites": [["Cs", "2a", 0, 0, 0], ["Rb", "2a", 0, 0, 0.3041], ["Np", "2a", 0, 0, 0.6594], ["O", "2a", 0, 0, 0.5284], ["O", "2a", 0, 0, 0.7903], ["O", "4b", 0, 0.5, 0.1603]], "relaxed_in": "r²SCAN+U (U = 1 eV on Np)", "starting_structure": "a calculated one from the Alexandria database"}, "ground_state": {"method": "r²SCAN+U", "program": "dft", "energy_above_hull_meV_per_atom": 5, "magnetic_order": "antiferromagnetic"}, "notes_on_the_results": {"notes": ["At Np the calculation gives a quadrupole coupling eQVzz of +94.95 mm/s, from Vzz = +48.5 along c (towards a neighbouring O) and η = 0, with Vzz in 10²¹ V/m².", "No quadrupole coupling is given as a value, since the f shell may be partly filled, and this calculation can't be relied on for which of its orbitals are filled.", "No hyperfine field is given, since at Np it usually comes mostly from the 5f electrons' orbital moment, which needs spin–orbit coupling.", "The remaining notes are on the crystal's structure and ground state.", "The electrons with a U may settle in several states, and this is the lowest that a search found in this cell."]}, "run_times": {"this_property": ["r²SCAN single point (14 atoms, 36 k-points, spin-polarised): 46 s on 4 vCPUs (Intel Xeon).", "r²SCAN single point (14 atoms, 144 k-points, spin-polarised): 30 s on 16 vCPUs (Intel Xeon).", "r²SCAN single point with electric field gradients (14 atoms, 144 k-points, spin-polarised, 800 eV cutoff): 51 s on 16 vCPUs (AMD EPYC).", "Together these used 25 vCPU-minutes."]}}